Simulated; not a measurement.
{"material": "amorphous SiO₂/largely crystalline HfO₂ with an oxide layer of 75% Zr and 25% Lu", "family": "dipole layers between amorphous silica and largely crystalline hafnia", "design": {"dopant": "Zr", "codopant": "Lu", "share": 25}, "added_cations_1e14_per_cm2": {"Lu": 1.81, "Zr": 5.44}, "method": "Learned potentials made this structure. NEP89 quenched the two films, and PET-MAD relaxed them, and then, with every mass set to 25 u, melted the middle of the stack at 5000 K, held it at 3200 K for 4.5 ps, cooled it to 1400 K in 9 ps and then to 100 K, and relaxed it. r²SCAN at 500 eV (PAW, Γ point, dipole correction) then relaxed it for up to 12 steps, towards 0.12 eV/Å. Atoms tagged 0 stayed where the potentials put them, and those tagged 2 moved as one body. The undoped stacks' and crystalline oxides' values were calculated beforehand in the DFT code, with the same PAW files. A threshold shift is the vacuum step of a blank, which is the same stack with a layer of HfO₂, less this stack's.", "check_against_measurements": "This method missed its check: for six elements, differences between mean shifts were 0.32 V off, where 0.25 was allowed and predicting no change gives 0.44. That supports a large change's direction, and not its size. The other quantities are unchecked. No measured shift was compared for Lu. No measured shift was compared for Zr.", "limits": "There is no silicon channel, gate metal or fixed charge, and the layer was put at the interface by hand. The potentials have no explicit long-range electrostatics. PET-MAD's energies favour large dipoles more than r²SCAN's do, so it probably exaggerates differences between layers. The slab's free faces can set its gap. The melt's height is fixed by an assumed volume for each oxide, which the added thickness mostly repeats.", "note": "This is one small glass. Its step scatters from glass to glass by 0.6 to 1.2 V, depending on the layer, so only the mean of many is a prediction. A state's shares are as the DFT code divides it among the atoms, and another division would give other shares.", "zero_of_the_shifts": "The blank only adds HfO₂ to HfO₂, which should shift nothing, yet its vacuum step lies 0.26 ± 0.05 V from that of the stack with no layer, for an unknown cause. So the zero of these shifts is unsure by about that much, and those from the blank were mostly more negative than the measured ones. This layer's mean shift is negative from the blank and positive from the stack with no layer, so the calculation doesn't show which way it moves a threshold.", "threshold_shift_of_all_cells_V": {"mean": -0.093, "standard_error": 0.061, "cells": 127, "mean_from_the_stack_with_no_layer": 0.165}, "r2SCAN": {"vacuum_step_hafnia_less_silica_eV": -1.829, "slab_gap_eV": 4.088, "highest_filled_state_shares": {"O": 0.95, "Si": 0.01, "Hf": 0.02, "Lu": 0.0, "Zr": 0.02}, "lowest_empty_state_shares": {"O": 0.29, "Si": 0.0, "Hf": 0.1, "Lu": 0.0, "Zr": 0.61}, "threshold_shift_V": 0.134, "largest_force_left_eV_per_angstrom": 0.08, "dopants": {"Lu": {"effective_coordination_number": 5.61, "oxygen_bond_angstrom": 2.228, "share_of_its_oxygens_on_Si": 0.46, "share_of_its_oxygens_on_Hf": 0.62}, "Zr": {"effective_coordination_number": 4.74, "oxygen_bond_angstrom": 2.062, "share_of_its_oxygens_on_Si": 0.38, "share_of_its_oxygens_on_Hf": 0.5}}, "Si_O_Si_bridges": 41, "oxygens_on_one_Si": 14, "O_O_bonds": 0}, "structure_from_the_learned_potentials": {"cell_angstrom": [10.5, 10.5, 29.0], "elements": "O O O O O Si Si O O O O O O O Si O O Si O O O Si Si Si Si O O Si O O O Si O Si O O O O O O O Si O O O Si O Si O O Si Si O O Si O Si O O Si Si O O O Si O Si O O Si O Si O O O O Hf Hf O Hf Hf O O O O O O O O Hf O O Hf Hf O Hf O Hf Hf O O O Hf O Hf Hf O Hf O Hf O O O O Hf O Hf Hf O Hf O Hf O Hf O O O O O O O O O O O O O O O Hf Hf Hf O O O Lu O O Zr O Zr O Zr O Zr O O Zr Lu O O O O O Zr O O", "tags": "00010000110000011110000101110100111110010010011010111110110100111001111021121221221111122221212221111121122211212212122211121112221211222121211211111111111111111111111", "positions_angstrom": [[8.595, 2.858, 5.216], [7.49, 2.323, 7.527], [4.572, 2.184, 7.811], [4.431, 6.893, 11.777], [8.938, 7.068, 8.468], [7.246, 3.088, 6.118], [4.482, 1.883, 6.222], [7.182, 4.684, 6.4], [5.839, 1.074, 14.296], [4.833, 0.369, 9.506], [0.291, 10.341, 7.881], [3.583, 8.041, 5.765], [9.866, 8.601, 6.175], [5.073, 6.066, 6.329], [10.054, 2.414, 5.819], [10.191, 4.459, 12.021], [2.112, 8.289, 12.526], [4.867, 2.0, 9.387], [6.176, 2.856, 9.848], [5.875, 2.416, 5.538], [7.478, 7.368, 6.366], [3.532, 6.531, 6.369], [8.811, 2.454, 8.449], [3.686, 8.317, 12.038], [6.568, 6.095, 6.903], [9.266, 3.623, 9.541], [2.228, 0.451, 9.967], [6.677, 3.899, 11.023], [2.935, 6.519, 7.889], [3.536, 5.159, 9.886], [10.207, 0.818, 5.481], [3.209, 9.513, 6.352], [5.291, 4.465, 11.776], [8.781, 8.751, 11.407], [7.756, 9.697, 12.236], [1.029, 2.728, 10.569], [8.919, 1.121, 9.327], [2.65, 5.409, 5.555], [6.499, 6.269, 8.524], [7.325, 3.128, 12.255], [4.184, 0.282, 5.977], [2.167, 3.931, 6.096], [0.944, 5.249, 9.702], [8.343, 9.506, 7.994], [10.048, 2.59, 7.429], [7.75, 6.519, 9.549], [6.558, 5.802, 16.092], [9.527, 10.202, 8.891], [7.53, 5.178, 10.471], [0.786, 3.398, 5.393], [3.996, 5.397, 11.405], [2.307, 1.804, 10.886], [9.742, 9.425, 10.271], [3.601, 8.823, 10.501], [0.67, 8.548, 13.266], [2.064, 4.099, 7.73], [3.444, 9.985, 9.433], [4.732, 9.129, 12.979], [1.741, 9.798, 5.757], [0.078, 4.045, 10.465], [8.673, 8.107, 7.199], [3.147, 9.31, 7.955], [9.892, 8.053, 12.365], [3.018, 2.256, 15.588], [2.913, 5.53, 14.023], [3.262, 2.797, 5.691], [2.335, 5.307, 8.801], [7.798, 7.664, 10.683], [2.419, 1.544, 12.494], [7.909, 4.928, 16.098], [5.518, 2.788, 16.277], [0.245, 10.005, 6.291], [3.914, 2.661, 23.717], [7.778, 2.76, 19.736], [0.427, 7.755, 14.666], [1.472, 2.66, 23.777], [3.58, 0.854, 19.66], [2.621, 4.41, 23.352], [9.122, 7.909, 21.763], [0.902, 9.81, 18.232], [0.033, 6.159, 22.253], [9.162, 9.665, 23.713], [2.261, 8.234, 17.716], [1.49, 5.018, 14.65], [4.201, 4.573, 14.505], [3.357, 7.046, 14.44], [2.503, 2.635, 20.05], [9.162, 2.664, 23.716], [6.72, 2.662, 23.77], [2.62, 0.909, 23.351], [6.401, 0.912, 21.952], [10.237, 6.159, 20.167], [7.867, 4.411, 23.344], [3.836, 4.032, 16.402], [1.472, 9.658, 23.776], [0.035, 2.661, 22.247], [9.124, 0.918, 21.759], [8.779, 0.913, 19.645], [1.03, 2.619, 18.634], [5.057, 2.614, 19.997], [3.119, 6.058, 16.753], [2.459, 3.984, 17.938], [2.621, 7.908, 23.353], [5.015, 4.384, 18.145], [3.583, 8.168, 16.081], [5.283, 6.162, 22.243], [6.397, 4.412, 21.953], [7.868, 7.911, 23.345], [7.632, 8.074, 17.85], [6.328, 2.64, 18.302], [3.874, 0.912, 21.765], [7.731, 9.609, 19.854], [6.721, 6.162, 23.768], [3.914, 9.664, 23.722], [8.959, 7.802, 19.575], [3.872, 7.916, 21.766], [3.587, 7.945, 19.638], [7.87, 0.912, 23.342], [1.149, 0.911, 21.961], [0.036, 9.659, 22.246], [2.176, 0.944, 18.114], [9.027, 4.501, 19.594], [10.263, 2.743, 20.188], [5.283, 2.661, 22.244], [8.025, 3.874, 14.84], [7.854, 8.782, 14.918], [7.765, 6.106, 19.629], [1.147, 4.412, 21.966], [1.474, 6.159, 23.784], [3.917, 6.162, 23.72], [10.251, 9.581, 19.932], [6.722, 9.662, 23.771], [7.366, 0.87, 18.045], [5.043, 9.652, 20.032], [9.119, 4.418, 21.76], [3.87, 4.416, 21.763], [9.162, 6.161, 23.724], [4.917, 6.178, 20.098], [1.149, 7.906, 21.964], [6.34, 9.604, 18.365], [5.283, 9.662, 22.247], [3.688, 4.397, 19.703], [2.445, 6.152, 19.564], [6.399, 7.913, 21.954], [2.865, 10.083, 15.432], [6.225, 6.274, 18.162], [7.801, 4.204, 17.628], [2.774, 5.131, 12.442], [4.511, 0.828, 15.904], [4.866, 0.836, 17.987], [6.497, 9.679, 13.781], [3.673, 2.526, 10.365], [1.355, 6.065, 17.905], [0.019, 4.414, 18.162], [9.38, 8.065, 15.955], [2.485, 9.631, 19.872], [9.289, 5.777, 15.768], [1.625, 1.119, 14.253], [6.141, 3.252, 13.959], [5.304, 9.391, 15.941], [10.182, 1.121, 18.258], [0.213, 2.529, 14.427], [10.342, 9.653, 16.58], [10.257, 7.459, 17.954], [10.16, 4.323, 14.026], [4.847, 7.992, 18.017], [0.558, 10.139, 13.56]]}, "structure_after_r2SCAN": {"cell_angstrom": [10.5, 10.5, 29.0], "elements": "O O O O O Si Si O O O O O O O Si O O Si O O O Si Si Si Si O O Si O O O Si O Si O O O O O O O Si O O O Si O Si O O Si Si O O Si O Si O O Si Si O O O Si O Si O O Si O Si O O O O Hf Hf O Hf Hf O O O O O O O O Hf O O Hf Hf O Hf O Hf Hf O O O Hf O Hf Hf O Hf O Hf O O O O Hf O Hf Hf O Hf O Hf O Hf O O O O O O O O O O O O O O O Hf Hf Hf O O O Lu O O Zr O Zr O Zr O Zr O O Zr Lu O O O O O Zr O O", "tags": "00010000110000011110000101110100111110010010011010111110110100111001111021121221221111122221212221111121122211212212122211121112221211222121211211111111111111111111111", "positions_angstrom": [[8.595, 2.858, 5.216], [7.49, 2.323, 7.527], [4.572, 2.184, 7.811], [4.541, 6.691, 11.6], [8.938, 7.068, 8.468], [7.246, 3.088, 6.118], [4.482, 1.883, 6.222], [7.182, 4.684, 6.4], [5.93, 0.832, 14.02], [4.922, 0.308, 9.455], [0.291, 10.341, 7.881], [3.583, 8.041, 5.765], [9.866, 8.601, 6.175], [5.073, 6.066, 6.329], [10.054, 2.414, 5.819], [10.3, 4.3, 11.991], [2.209, 7.994, 12.308], [4.934, 1.937, 9.354], [6.263, 2.791, 9.751], [5.875, 2.416, 5.538], [7.478, 7.368, 6.366], [3.532, 6.531, 6.369], [8.811, 2.454, 8.449], [3.79, 8.096, 11.886], [6.568, 6.095, 6.903], [9.309, 3.606, 9.537], [2.312, 0.36, 9.96], [6.794, 3.819, 10.913], [2.935, 6.519, 7.889], [3.603, 5.002, 9.765], [10.207, 0.818, 5.481], [3.209, 9.513, 6.352], [5.39, 4.296, 11.679], [8.88, 8.657, 11.321], [7.941, 9.656, 12.175], [1.132, 2.672, 10.437], [8.919, 1.118, 9.332], [2.65, 5.409, 5.555], [6.499, 6.269, 8.524], [7.49, 3.011, 12.087], [4.184, 0.282, 5.977], [2.167, 3.931, 6.096], [0.976, 5.25, 9.728], [8.343, 9.506, 7.994], [10.048, 2.59, 7.429], [7.758, 6.507, 9.524], [6.633, 5.421, 15.77], [9.527, 10.202, 8.891], [7.586, 5.15, 10.418], [0.786, 3.398, 5.393], [4.085, 5.196, 11.275], [2.372, 1.728, 10.835], [9.823, 9.383, 10.222], [3.751, 8.711, 10.401], [0.776, 8.237, 13.052], [2.064, 4.099, 7.73], [3.532, 9.926, 9.408], [4.818, 8.887, 12.865], [1.741, 9.798, 5.757], [0.156, 3.973, 10.418], [8.673, 8.107, 7.199], [3.147, 9.31, 7.955], [9.978, 7.81, 12.155], [3.113, 1.959, 15.37], [3.012, 5.266, 13.851], [3.262, 2.797, 5.691], [2.335, 5.307, 8.801], [7.782, 7.655, 10.651], [2.418, 1.431, 12.433], [8.004, 4.591, 15.848], [5.634, 2.488, 15.992], [0.245, 10.005, 6.291], [3.986, 2.316, 23.361], [7.858, 2.412, 19.427], [0.537, 7.367, 14.406], [1.544, 2.315, 23.422], [3.651, 0.522, 19.325], [2.694, 4.064, 22.996], [9.194, 7.564, 21.407], [0.992, 9.463, 17.898], [0.105, 5.814, 21.897], [9.235, 9.319, 23.358], [2.384, 7.902, 17.391], [1.659, 4.714, 14.596], [4.313, 4.297, 14.25], [3.48, 6.784, 14.199], [2.57, 2.307, 19.695], [9.234, 2.319, 23.36], [6.793, 2.316, 23.415], [2.693, 0.564, 22.995], [6.474, 0.567, 21.597], [10.312, 5.813, 19.824], [7.94, 4.066, 22.989], [3.941, 3.733, 16.121], [1.544, 9.313, 23.42], [0.107, 2.316, 21.892], [9.196, 0.572, 21.404], [8.868, 0.576, 19.293], [1.109, 2.286, 18.272], [5.124, 2.274, 19.684], [3.32, 5.759, 16.491], [2.533, 3.688, 17.61], [2.693, 7.563, 22.998], [5.107, 4.042, 17.862], [3.749, 7.896, 15.82], [5.355, 5.817, 21.887], [6.469, 4.067, 21.598], [7.94, 7.565, 22.99], [7.746, 7.728, 17.51], [6.407, 2.302, 18.021], [3.946, 0.567, 21.41], [7.82, 9.273, 19.501], [6.793, 5.817, 23.413], [3.986, 9.319, 23.367], [9.056, 7.463, 19.235], [3.945, 7.57, 21.41], [3.666, 7.614, 19.292], [7.943, 0.567, 22.987], [1.222, 0.565, 21.606], [0.109, 9.314, 21.891], [2.262, 0.599, 17.779], [9.115, 4.167, 19.253], [10.345, 2.399, 19.825], [5.356, 2.316, 21.888], [8.179, 3.503, 14.65], [7.948, 8.39, 14.648], [7.85, 5.78, 19.307], [1.22, 4.067, 21.61], [1.546, 5.814, 23.428], [3.989, 5.817, 23.364], [10.337, 9.25, 19.6], [6.794, 9.317, 23.415], [7.463, 0.547, 17.703], [5.126, 9.311, 19.679], [9.191, 4.072, 21.405], [3.942, 4.07, 21.408], [9.235, 5.816, 23.369], [4.991, 5.854, 19.747], [1.222, 7.56, 21.609], [6.439, 9.282, 18.009], [5.355, 9.317, 21.892], [3.74, 4.079, 19.37], [2.513, 5.827, 19.216], [6.471, 7.567, 21.598], [3.002, 9.78, 15.219], [6.31, 5.935, 17.859], [7.885, 3.895, 17.368], [2.832, 4.918, 12.273], [4.63, 0.566, 15.621], [4.967, 0.546, 17.694], [6.605, 9.431, 13.606], [3.78, 2.423, 10.398], [1.479, 5.731, 17.517], [0.109, 4.091, 17.817], [9.48, 7.741, 15.68], [2.566, 9.29, 19.543], [9.377, 5.461, 15.551], [1.665, 0.817, 14.141], [6.248, 3.02, 13.744], [5.496, 9.165, 15.717], [10.271, 0.776, 17.912], [0.304, 2.248, 14.419], [10.466, 9.349, 16.221], [10.4, 7.173, 17.653], [10.274, 4.042, 13.952], [4.965, 7.673, 17.68], [0.679, 9.821, 13.38]]}, "run_times": ["melt and quench of 2 cells with the learned potential PET-MAD, 64 runs (167 atoms): 2,313 to 8,141 s each on 4 vCPUs (AMD EPYC, Intel Xeon).", "r²SCAN relaxation, 128 runs (167 atoms): 123 to 738 s each on 16 vCPUs (AMD EPYC, Intel Xeon).", "HSE06 single point, 4 runs (167 atoms): 659 to 696 s each on 16 vCPUs (AMD EPYC)."]}